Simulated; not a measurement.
{"material": "amorphous Sb₁₆Te₆₉Se₁₅", "nominal_atomic_percent": {"Sb": 16.0, "Se": 15.0, "Te": 69.0}, "how_its_cells_were_made": "A learned potential (a NEP) cooled 6 melts of about 100 atoms (starting temperature 1200 K) at 0.7 K/ps, under 0.3 GPa, and another, PET-MAD, annealed them. VASP, in r²SCAN+rVV10 without spin, then relaxed each glass's atoms and volume at 0 K. The melts were cooled under a load, which was chosen to bring six trial glasses near their measured densities. So fast a quench leaves more disorder than a real glass has, and the composition may really crystallise or unmix.", "cell": "Number 1 of 6. One cell's values scatter about the glass's.", "atoms_in_the_cell": {"Sb": 16, "Se": 15, "Te": 69}, "structure": {"method": "A learned potential's quench, last relaxed in r²SCAN+rVV10 by our DFT code.", "cubic_cell_side_angstrom": 15.092, "positions_angstrom": {"Sb": [[11.42, 0.95, 6.76], [6.69, 12.29, 6.33], [5.23, 7.38, 13.33], [9.91, 11.14, 2.53], [3.81, 10.23, 0.12], [13.36, 10.0, 15.07], [1.18, 8.04, 13.37], [12.14, 12.66, 12.1], [14.69, 14.85, 9.59], [14.66, 11.29, 8.71], [10.34, 4.53, 6.8], [10.65, 3.43, 2.96], [6.39, 13.43, 2.58], [3.41, 3.18, 13.58], [1.66, 8.0, 8.32], [7.29, 4.11, 13.43]], "Se": [[12.57, 3.25, 7.3], [11.34, 5.47, 4.49], [5.49, 2.99, 11.89], [0.61, 10.63, 13.99], [13.54, 13.46, 7.67], [7.36, 11.02, 3.04], [14.66, 12.99, 11.48], [6.18, 9.16, 0.0], [12.4, 0.8, 10.38], [7.58, 6.51, 12.49], [6.41, 14.52, 5.01], [9.31, 2.23, 5.91], [5.89, 9.79, 11.49], [10.95, 12.12, 9.33], [12.55, 0.81, 4.35]], "Te": [[4.72, 6.91, 3.64], [10.1, 6.85, 10.36], [10.88, 10.99, 6.78], [6.27, 0.2, 13.33], [11.99, 7.09, 8.32], [9.38, 10.16, 13.2], [2.72, 7.65, 0.75], [2.33, 8.33, 4.21], [6.73, 4.62, 9.26], [13.96, 7.08, 14.78], [11.84, 6.7, 12.66], [4.24, 0.75, 0.18], [3.0, 14.03, 11.89], [14.4, 6.38, 9.74], [3.26, 12.04, 6.44], [5.28, 6.44, 6.33], [3.84, 6.28, 10.24], [9.3, 12.77, 14.87], [3.49, 10.45, 12.23], [8.22, 8.03, 5.36], [2.22, 12.44, 8.95], [9.33, 14.63, 2.05], [0.42, 13.2, 4.82], [0.06, 6.6, 3.04], [3.94, 9.19, 6.59], [4.54, 0.55, 8.51], [6.24, 2.46, 2.61], [2.36, 13.84, 2.95], [12.57, 12.9, 14.88], [10.7, 9.02, 4.4], [13.76, 10.08, 2.85], [1.25, 1.42, 6.4], [11.95, 9.68, 12.02], [5.82, 8.61, 9.12], [13.04, 3.26, 10.34], [7.53, 4.66, 3.8], [5.25, 5.09, 0.09], [8.27, 6.72, 2.01], [9.39, 3.67, 9.98], [10.18, 9.0, 0.69], [8.9, 14.81, 11.66], [5.79, 2.8, 7.44], [13.07, 0.85, 0.85], [8.77, 1.04, 9.18], [9.42, 13.11, 5.74], [9.08, 1.79, 0.45], [8.37, 9.58, 7.85], [2.28, 13.88, 14.54], [8.72, 11.44, 10.36], [13.76, 3.7, 13.04], [1.71, 5.2, 11.72], [14.89, 1.24, 13.74], [4.02, 2.17, 4.24], [4.03, 11.64, 3.12], [1.41, 3.58, 8.13], [2.07, 1.53, 11.43], [2.29, 4.14, 3.21], [6.33, 13.55, 8.91], [13.22, 3.56, 1.62], [14.88, 9.42, 6.6], [14.78, 8.93, 10.87], [10.65, 1.15, 13.39], [1.36, 3.02, 0.78], [14.2, 5.68, 5.46], [14.82, 2.15, 4.13], [6.51, 12.64, 14.24], [10.36, 5.27, 0.82], [1.87, 5.77, 6.36], [13.19, 12.77, 3.39]]}}, "density": {"method": "The volume that VASP's r²SCAN+rVV10 gave after the learned potential's quench.", "known_error": "It was about 4% under the measured density in 32 chalcogenide glasses and films.", "g_per_cm3": 5.77}, "thermal_conductivity": {"method": "Calculated by the harmonic theory of Allen and Feldman, in r²SCAN+rVV10 without spin, by our plane-wave PAW DFT code. That relaxed the cell's atoms again at its volume, to 0.003 eV/Å, and found its force constants by perturbation theory, at 300 eV and Γ. They were interpolated to 4×4×4 wavevectors. The long-ranged forces of the Born charges are left out in this cell, where the filled and empty levels at that k-point, which may be a defect's, lie within 0.5 eV, and the levels there are smeared by 0.05 eV. A mode's diffusivity sums its couplings to the others by the heat flux, and we gave that sum's delta function a Gaussian's standard deviation of 0.26 meV, which is four spacings of the lower half of the modes. The modes have Bose–Einstein statistics, and the structure is frozen at every temperature. Anharmonicity, the long free paths of sound waves, any electrons' heat and a film's interfaces are left out.", "known_error": "It usually reads low, and it failed its check on changes. For about 35 chalcogenide glasses and films at room temperature, it gave a median of about 0.75 of the measured value, and 0.6 to 1.15 for eight in ten. Most bulk selenides read about 0.7, as did Ge₂Sb₂Te₅, the best-measured film, while one laboratory's films and two Te-rich glasses mostly read high. It followed the changes among bulk Ge–Ga–Se glasses, but among like tellurides it did worse than assuming none. Other temperatures are unchecked, and many such glasses soften or crystallise below 600 K.", "cautions": ["Some of these results are doubtful; see the notes after them."], "at_300_k_w_per_m_k": 0.151, "along_x_y_and_z_at_300_k_w_per_m_k": [0.145, 0.136, 0.172], "by_temperature_w_per_m_k": {"100 K": 0.143, "150 K": 0.148, "200 K": 0.15, "250 K": 0.151, "300 K": 0.151, "400 K": 0.152, "500 K": 0.152, "600 K": 0.152}, "notes_on_the_results": {"cautions": ["In this cell, some interpolated modes away from Γ are imaginary, and are left out."]}}, "run_times": ["r²SCAN+rVV10 relaxation, perturbation theory and Allen–Feldman sums in our DFT code (100 atoms): 3,534 s on 16 vCPUs (AMD EPYC)."]}